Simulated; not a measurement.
{"formula": "CaZn2AlSi", "space_group": "I-4m2", "property": "optical response and colour of a metal", "method": {"name": "r²SCAN", "program": "dft", "known_error": "In our tests on 21 metals, its reflectance near 633 nm missed the measured one by 4 percentage points in the median, but by 19 to 28 in copper, TiN and AuAl₂, and in an earlier test by 38 in VN."}, "notes": ["The spectrum is that of independent particles, without local fields or spin–orbit coupling. The free electrons' damping isn't calculated, but taken as 0.1 eV. The transitions between bands are smeared by 0.1 eV, and their lifetimes, which would smooth peaks and dips, are left out.", "A reflectance is a flat surface's at normal incidence, and the colour is that of its mirror reflection in daylight. They and ε are means over polarisations. The film is free-standing and has that mean ε, and the sunlight is AM1.5G. The sphere is far smaller than the wavelength, and a value for a range is a mean over photon energy. The dip is the lowest clear local minimum from 390 to 750 nm, and its place is only rough.", "The lowest plasmon is taken as the first energy at which ε₁ rises through zero with an ε₂ under 2, or under 5 if that zero is sharp. The strongest peak of energy loss can lie far higher. Over 8 eV ε₁ often grazes zero, so the plasmon can be many eV wide, and another zero could have counted. Its energy hasn't been tested against measurement."], "values": {"unscreened_plasma_energy_of_free_electrons_eV": 5.08, "least_unscreened_plasma_energy_over_polarisations_eV": 1.88, "polarisation_of_plasmon_and_onset": "across c", "lowest_plasmon_eV": 13.97, "interband_onset_eV": null, "reflectance_percent": {"450 nm": 61, "550 nm": 60, "633 nm": 51, "650 nm": 49}, "permittivity_at_633_nm": {"ε1": 15, "ε2": 23}, "dip_in_reflectance": {"wavelength_nm": 410, "reflectance_percent": 56}, "interband_ε2": {"0.5 eV": 31, "0.75 eV": 17, "1 eV": 19, "1.25 eV": 16, "1.5 eV": 13, "2 eV": 24, "3 eV": 19, "5 eV": 6.3}, "colour_CIELAB": {"L*": 80, "a*": -4, "b*": -2, "C*": 4}, "sunlight_absorbed_by_an_opaque_piece_percent": 42, "daylight_through_a_10_nm_film_percent": 14, "width_of_hyperbolic_range_eV": 0.54, "absorption_of_a_small_sphere_in_water_um2_per_um3": {"400 to 700 nm": 9.7, "700 to 1350 nm": 6.0}, "mean_interband_ε2_from_800_to_2500_nm": 18}, "structure": {"cell": {"a": 4.015, "c": 11.243}, "sites": [["Ca", "2a", 0, 0, 0], ["Zn", "4e", 0, 0, 0.3913], ["Al", "2c", 0, 0.5, 0.25], ["Si", "2d", 0, 0.5, 0.75]], "relaxed_in": "r²SCAN", "starting_structure": "a calculated one from the Open Quantum Materials Database"}, "ground_state": {"method": "r²SCAN", "program": "dft", "energy_above_hull_meV_per_atom": 75, "magnetic_order": "none"}, "notes_on_the_results": {"notes": ["The free electrons' plasma energy is 5.08 eV (6.1 across c and 1.9 along c). The plasmon is given for light polarised across c, where the crystal conducts best. That polarisation's ε₁ first rises through zero at 1.54 eV, but with an ε₂ of 12 that is too damped to count as a plasmon. The lowest zero that is sharp, or has little loss, is the plasmon at 13.97 eV.", "Up to 8 eV, the mean ε₂ of the transitions between bands has a local peak of 33 at 2.2 eV. For light polarised across c, the ε₂ of the transitions between bands is already over 1 at 0.3 eV, the lowest energy that is looked at, so no onset is given. A clear window, in which it stays under 1 just above the plasmon, is looked for only where the plasmon lies under 5 eV.", "At 633 nm, depending on the polarisation, it reflects 48% across c and 55% along c, a contrast of 7 points.", "Between 0.5 and 5 eV, a small sphere of it in water absorbs with its most prominent peak at 1.51 eV, where its cross-section for each volume is 9.8 μm² per μm³ and ε is −1.4 + 12i for the polarisation that absorbs most. By 5 eV that cross-section has risen further, to 63. The sphere's plasmon needs ε₁ near −3.5 and a small ε₂.", "From 0.51 eV to 1.05 eV the crystal is hyperbolic: ε₁ is negative for one polarisation and positive for another, and in both larger in size than ε₂. The loss matters least at 0.64 eV, where ε is −78 + 33i across c and 23 + 11i along c. Its lower end is set by the positive ε₁, and just beyond it ε is 14 + 15i along c. Its upper end is set by the negative ε₁, and just beyond it ε is −21 + 21i across c.", "The remaining notes are on the crystal's structure and ground state.", "The crystal lies 75 meV per atom above another structure of this formula, one from Alexandria in space group Imm2."]}, "run_times": {"this_property": ["r²SCAN single point with independent-particle optics (5 atoms, 800 k-points, 400-point k-mesh for the optics, 54 bands, k·p interpolation between the k-points): 38 s on 4 vCPUs (Intel Xeon)."]}}